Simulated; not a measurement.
{"compound": "In(CH2tBu)2(acac)", "formula": "C15H29InO2", "g_per_mol": 356.2, "ligands_with_charges_guessed_from_their_bond_lengths": {"CH2tBu": "CC(C)(C)[CH2-], bound by 1 C", "acac": "CC(=O)C=C(C)[O-], bound by 2 O"}, "crystal": "The start is a measured structure (at 90 K, Beachley et al., 2003, doi:10.1021/om0304154; COD 4062247). As it's used here, it's in P-1 and is made of molecules, with 2 C15H29InO2 in a primitive cell.", "method": "Plane-wave PAW DFT in VASP 6.6.1, at 520 eV, without spin–orbit coupling. rev-vdW-DF2 relaxed the crystal, with its cell and in its starting symmetry unless a mode at Γ proved clearly unstable, and the free molecule. r²SCAN-D4, r²SCAN+rVV10 and, in all but the dearest crystals, PBE0-D4 are single points on those structures. The compound is taken to stay this crystal and to evaporate whole: melting, other crystal forms, the loss of a ligand and decomposition weren't calculated, so a value doesn't show that it can be sublimed. Each molecule is in a cube that keeps it over 9 Å from its images, with a dipole correction. The crystal's k-mesh is 2×2×2 for its energies, in a primitive cell of 9.5×9.5×9.7 Å. PBE0's exact exchange is cut off at 7 Å in both phases. No larger or smaller molecule was tried in the vapour. Every method shares rev-vdW-DF2's harmonic vibrations. The crystal has no thermal expansion or disorder, which overstates the entropy of sublimation and the pressure. The gas is ideal, with one conformer and any mirror image. Above its melting point the real pressure is the liquid's, which is lower. The vibrations come from finite differences, of 0.015 Å in the gas and 0.015 Å in the crystal, in a cell of 188 atoms at one k-point, with Phonopy and no dipole–dipole correction. Imaginary modes count as real, and none as under 8 cm⁻¹. By our own approximation, each group that can turn has a weak further spring, so that its entropy tends to a free rotor's and doesn't grow without limit.", "known_errors": ["In a check against measurements, rev-vdW-DF2 met our marks for enthalpies and temperatures, but missed our mark for changes between like compounds. They're mostly halides, carbonyls, cyclopentadienyls and β-diketonates, with no amide or alkoxide. Some vibrations, single points and gases' shapes were redone after its first scores.", "On 69 measured crystals the enthalpy's mean error was 13% in rev-vdW-DF2, 13% in r²SCAN-D4, 19% in r²SCAN+rVV10 and 11% in PBE0-D4, with biases of +8%, +3%, +17% and +3%. Part of that is the measurements', as two of one compound differ by 13% on average, in the 39 that have several. In rev-vdW-DF2 the change between 92 like pairs was off by 14 kJ/mol (81% of its mean size), with the right sign in 40 of the 53 changes of 10 kJ/mol or more.", "On 29, the kelvins at which a measured pressure is reached were off by 8%, 12%, 8% and 12%, in that order of methods, and the pressures by a mean 1.0, 1.6, 1.0 and 1.7 powers of ten. For the 16 metal-organics, hypothetical packings included, log10 of the calculated pressure over the measured one averaged +1.2, +1.9, +0.1 and +2.4, and 9 M(acac)3's entropies of sublimation were 12 to 20% too high, which r²SCAN+rVV10's high enthalpies offset.", "Hypothetical packings were off by 24% in 25 enthalpies and 15% in 6 temperatures, in rev-vdW-DF2. The worst temperature, ZrBr4's, was off by -44%.", "A second DFT program, our DFT code, repeated 44 early crystals' static energies on the same structures. It differed by a mean 1.5% in r²SCAN+rVV10, but was always lower in rev-vdW-DF2: by 4 to 7% for compounds with carbon, and by up to 18% for halides.", "In small crystals, 680 eV (six tested) or finer grids (five) moved the static energies by 0.6% at most. Another 3 Å on the least vacuum and the mesh's least repeat (eleven) moved them by up to 0.3%, or 2% in SbI3. A larger cell for the vibrations moved six crystals' entropies by up to 1.6%, and their lowest optical modes by up to 7%, but in 39 whose first cell had forces of over 0.04 eV/Å it moved the entropy by up to 6%, and in 17 of those a low mode by 10 to 58%. ", "For a random 30 early molecules of over 35 atoms, a longer search of the gas's shapes, from another seed, gained at most 0.6 kJ/mol (0.3% of the static energy). "], "spin": {"net_unpaired_electrons": "0", "about": "No other spin of the crystal's own molecule was calculated."}, "sublimation": [{"change": "In(CH2tBu)2(acac), crystal → In(CH2tBu)2(acac), gas", "static_energy_kJ_per_mol": {"rev-vdW-DF2": 122.0, "r²SCAN-D4": 113.0, "r²SCAN+rVV10": 129.8, "PBE0-D4": 106.6, "range": "23.2 kJ/mol, 20% of their mean size"}, "enthalpy_at_298_K_kJ_per_mol": {"rev-vdW-DF2": 117.1, "r²SCAN-D4": 108.1, "r²SCAN+rVV10": 124.9, "PBE0-D4": 101.7, "range": "23.2 kJ/mol, 21% of their mean size"}, "entropy_at_298_K_and_1_bar_J_per_mol_K": 256, "zero_point_change_kJ_per_mol": -4.4}], "vapour_pressure_over_the_crystal": {"°C": [25, 50, 100, 150], "log10_Pa": {"r²SCAN-D4": [0.9, 3.2, 5.0], "r²SCAN+rVV10": [-3.5, -1.8, 0.9, 2.9], "PBE0-D4": [1.9, 4.1, 5.8]}, "K_at_which_it_is_133_Pa_(1_Torr)": {"rev-vdW-DF2": 377, "r²SCAN-D4": 348, "r²SCAN+rVV10": 402, "PBE0-D4": 327, "range": "75 K, 21% of their mean size"}}, "parts_of_the_first_static_energy_kJ_per_mol": {"parting_the_rigid_molecules_in_rev-vdW-DF2": 132.7, "their_relaxing_in_the_gas_in_rev-vdW-DF2": -10.7, "the_D4_term_of_r²SCAN-D4": 70.9, "the_D4_term_of_PBE0-D4": 117.6}, "in_rev-vdW-DF2": {"mean_bonds_Å": {"measured": {"In–O": 2.199, "In–C": 2.169}, "relaxed_crystal": {"In–O": 2.245, "In–C": 2.193}, "gas": {"In–O": 2.204, "In–C": 2.184}}, "crystal": {"density_g_per_cm3": 1.43, "short_contacts_between_molecules_Å": {"C···H": 2.76, "H···H": 2.22, "O···O": 2.95, "In···O": 2.74}, "lowest_optical_modes_at_Γ_cm-1": "32 45 51 51 53 59 62 62 66 73 74 76", "space_group": "P-1", "hall_symbol": "-P 1", "cell_Å_and_degrees": [9.469, 9.522, 9.734, 101.585, 93.689, 104.237], "fractional_sites": "In 0.5381 0.5996 0.7084; O 0.4399 0.6297 0.5034; O 0.4750 0.8086 0.7975; C 0.3799 0.8617 0.5855; C 0.3855 0.7372 0.4829; C 0.4226 0.8924 0.7324; C 0.3207 0.7237 0.3338; C 0.4050 0.0331 0.8240; C 0.8333 0.9421 0.8614; C 0.7988 0.8895 0.5966; C 0.0208 0.8548 0.7224; C 0.2483 0.5757 0.9491; C 0.1220 0.3123 0.8316; C 0.1462 0.5084 0.6926; C 0.8554 0.8401 0.7254; C 0.2231 0.4581 0.8103; C 0.7776 0.6764 0.7202; C 0.3697 0.4284 0.7707; H 0.3340 0.9431 0.5474; H 0.3978 0.6974 0.2590; H 0.2925 0.8255 0.3195; H 0.2200 0.6309 0.3074; H 0.5104 0.0958 0.8877; H 0.3271 0.0042 0.8997; H 0.3654 0.1040 0.7629; H 0.8758 0.9099 0.9552; H 0.7162 0.9357 0.8669; H 0.8926 0.0588 0.8670; H 0.8124 0.8168 0.4975; H 0.8608 0.0042 0.5967; H 0.6814 0.8861 0.5954; H 0.0417 0.7846 0.6252; H 0.0670 0.8204 0.8132; H 0.0810 0.9709 0.7265; H 0.1432 0.5944 0.9805; H 0.3199 0.6828 0.9394; H 0.3004 0.5383 0.0348; H 0.0166 0.3289 0.8642; H 0.1739 0.2700 0.9136; H 0.0975 0.2255 0.7328; H 0.0385 0.5231 0.7197; H 0.1274 0.4251 0.5918; H 0.2110 0.6151 0.6756; H 0.8221 0.6433 0.8130; H 0.8022 0.6044 0.6260; H 0.3494 0.3339 0.6786; H 0.4228 0.3953 0.8592"}, "gas": {"In(CH2tBu)2(acac)": {"search": "The learned potential OrbMol-v2 relaxed 32 shaken starts, with any groups turned, and no other isomer tried. DFT relaxed the shape that it has in the crystal's start, and the potential's lowest. The second ended lower, by 0.5 kJ/mol.", "ligand_atoms_at_bonding_distance": "In has 2 C and 2 O", "dipole_D": 1.72, "symmetry_within_0.3_Å": {"symmetry_number": 2, "is_chiral": true}, "lowest_modes_cm-1": "23 29 40 47 52 55 71 80 94 104 125 138", "structure_Å": "In -0.283 -0.574 0.394; O -0.735 0.491 -1.482; O 1.394 0.847 0.564; C 1.040 2.110 -1.449; C -0.089 1.473 -2.000; C 1.701 1.796 -0.245; C -0.634 1.963 -3.319; C 2.894 2.621 0.170; C 2.851 -2.315 0.336; C 2.155 -1.638 -1.981; C 2.134 -4.049 -1.320; C -1.704 2.553 1.352; C -3.336 1.611 2.995; C -3.507 0.985 0.578; C 1.887 -2.611 -0.823; C -2.528 1.310 1.717; C 0.427 -2.501 -0.348; C -1.607 0.108 1.992; H 1.450 2.942 -2.021; H -0.640 1.129 -4.038; H -0.056 2.798 -3.734; H -1.681 2.275 -3.182; H 3.769 1.961 0.273; H 2.702 3.055 1.164; H 3.124 3.424 -0.541; H 2.667 -2.999 1.182; H 2.736 -1.281 0.697; H 3.898 -2.449 0.019; H 1.454 -1.815 -2.813; H 3.180 -1.765 -2.367; H 2.045 -0.590 -1.662; H 1.463 -4.296 -2.158; H 1.955 -4.779 -0.514; H 3.173 -4.174 -1.668; H -2.359 3.431 1.223; H -1.148 2.409 0.413; H -0.974 2.788 2.145; H -4.015 2.466 2.841; H -2.666 1.855 3.835; H -3.946 0.741 3.288; H -2.973 0.802 -0.368; H -4.209 1.819 0.414; H -4.102 0.088 0.818; H 0.234 -3.242 0.447; H -0.260 -2.742 -1.179; H -2.208 -0.763 2.304; H -0.924 0.339 2.830"}}}, "run_times": ["r²SCAN single point on a molecule, to choose its spin, in VASP (47 atoms): 76 s on 16 vCPUs (AMD EPYC).", "rev-vdW-DF2 relaxation of a crystal and its cell in VASP (94 atoms): 1,073 s on 16 vCPUs (AMD EPYC).", "rev-vdW-DF2 force constants of a crystal by finite differences in VASP, 4 runs (188 atoms): 4,375 to 4,924 s each on 16 vCPUs (AMD EPYC, Intel Xeon).", "phonons and free energies from the force constants, in Phonopy (94 atoms): 4 s on 4 vCPUs (AMD EPYC).", "single points on a crystal, up to r²SCAN+rVV10, in VASP (94 atoms): 335 s on 16 vCPUs (Intel Xeon).", "single points on a crystal, up to PBE0, in VASP (94 atoms): 3,096 s on 16 vCPUs (AMD EPYC).", "rev-vdW-DF2 single point on a molecule in its crystal's shape, in VASP (47 atoms): 170 s on 16 vCPUs (AMD EPYC).", "a search of a molecule's shapes, with the learned potential OrbMol-v2 (47 atoms): 133 s on 8 vCPUs (AMD EPYC).", "rev-vdW-DF2 relaxation of a molecule in VASP, 2 runs (47 atoms): 738 to 886 s each on 16 vCPUs (AMD EPYC).", "rev-vdW-DF2 force constants of a molecule by finite differences in VASP, 4 runs (47 atoms): 2,233 to 2,567 s each on 16 vCPUs (AMD EPYC).", "single points on a molecule, up to r²SCAN+rVV10, in VASP (47 atoms): 344 s on 16 vCPUs (AMD EPYC).", "single points on a molecule, up to PBE0, in VASP (47 atoms): 345 s on 16 vCPUs (AMD EPYC)."]}